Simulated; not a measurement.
{"series": "A free film of a compound in the phase monoclinic (P2₁/c) with (-111) faces, 6 layers of cations thick, at its crystal's own lattice, bare, doped with 1 × (1 Ta for the host's cation and 1 N for O) in the cell", "what_changes": "the compound", "about": "These values are gathered from the members' own records, and the series may have further members that aren't given here. A pair of members is compared in the methods that have both. The methods disagree on it if two put it in opposite orders, each by more than any stated margin, and it's otherwise too close to tell if one is within that margin. Signs are counted likewise. A percentage is null where the mean size is within the margin. Agreement between methods doesn't show that they're right.", "quantities": [{"quantity": "the segregation energy from the middle to the top layer, in eV for each atom of the first-named dopant", "methods_and_checks": ["Single points, in VASP unless another code is named, on r²SCAN+rVV10 structures that the learned potential PET-MAD searched, at 0 K with static nuclei. One-shot HSE06 is HSE06's energy and levels on r²SCAN+rVV10's orbitals, without self-consistency. Each member is in the lowest form that was found to keep its phase and its dopants' depth, and their sites in those needn't be alike. r²SCAN+rVV10's segregation energies, against 4 estimated from annealed surfaces (Y in ZrO2 and Al2O3, Ca in MgO and Mg in Al2O3): 143% off on average (our mark is 50%), and 3 are too large in size; 4 of 4 have the right sign. This missed our marks. Their trends across dopants, and the solution energies, are unchecked. A search with twice the effort, from another seed, found a lower form, by over 0.05 eV a cell, in 3 of 35 of the dopants' depths that keep their phase. The largest gain was 1.05 eV a cell, or 70% of their mean solution energy."], "members": [{"member": "HfO2", "r²SCAN+rVV10": -0.433, "r²SCAN": -0.446, "PBEsol": -0.427, "LDA": -0.438, "one-shot HSE06": -0.457}, {"member": "ZrO2", "r²SCAN+rVV10": -0.388, "r²SCAN": -0.412, "PBEsol": -0.391, "LDA": -0.39, "one-shot HSE06": -0.439}, {"member": "Hf0.5Zr0.5O2", "r²SCAN+rVV10": -0.433, "r²SCAN": -0.441, "PBEsol": -0.419, "LDA": -0.431, "one-shot HSE06": -0.447}], "agreement": {"margin": 0.03, "all methods": {"on_each_member's_sign": {"agree": 3, "disagree": 0}, "on_each_pair's_order": {"agree": 0, "disagree": 0, "too_close_to_tell": 3}}, "r²SCAN against r²SCAN+rVV10": {"on_each_member's_sign": {"agree": 3, "disagree": 0}, "on_each_pair's_order": {"agree": 1, "disagree": 0, "too_close_to_tell": 2}, "mean_difference": -0.015, "mean_absolute_difference_as_percent_of_the_mean_size": 3.6, "mean_absolute_difference_in_changes_between_members_as_percent_of_their_mean_size": null}, "PBEsol against r²SCAN+rVV10": {"on_each_member's_sign": {"agree": 3, "disagree": 0}, "on_each_pair's_order": {"agree": 1, "disagree": 0, "too_close_to_tell": 2}, "mean_difference": 0.00567, "mean_absolute_difference_as_percent_of_the_mean_size": 1.8, "mean_absolute_difference_in_changes_between_members_as_percent_of_their_mean_size": null}, "LDA against r²SCAN+rVV10": {"on_each_member's_sign": {"agree": 3, "disagree": 0}, "on_each_pair's_order": {"agree": 2, "disagree": 0, "too_close_to_tell": 1}, "mean_difference": -0.00167, "mean_absolute_difference_as_percent_of_the_mean_size": 0.7, "mean_absolute_difference_in_changes_between_members_as_percent_of_their_mean_size": null}, "one-shot HSE06 against r²SCAN+rVV10": {"on_each_member's_sign": {"agree": 3, "disagree": 0}, "on_each_pair's_order": {"agree": 0, "disagree": 0, "too_close_to_tell": 3}, "mean_difference": -0.0297, "mean_absolute_difference_as_percent_of_the_mean_size": 7.1, "mean_absolute_difference_in_changes_between_members_as_percent_of_their_mean_size": null}}}, {"quantity": "the segregation energy from the middle to the second layer, in eV for each atom of the first-named dopant", "methods_and_checks": ["Single points, in VASP unless another code is named, on r²SCAN+rVV10 structures that the learned potential PET-MAD searched, at 0 K with static nuclei. One-shot HSE06 is HSE06's energy and levels on r²SCAN+rVV10's orbitals, without self-consistency. Each member is in the lowest form that was found to keep its phase and its dopants' depth, and their sites in those needn't be alike. r²SCAN+rVV10's segregation energies, against 4 estimated from annealed surfaces (Y in ZrO2 and Al2O3, Ca in MgO and Mg in Al2O3): 143% off on average (our mark is 50%), and 3 are too large in size; 4 of 4 have the right sign. This missed our marks. Their trends across dopants, and the solution energies, are unchecked. A search with twice the effort, from another seed, found a lower form, by over 0.05 eV a cell, in 3 of 35 of the dopants' depths that keep their phase. The largest gain was 1.05 eV a cell, or 70% of their mean solution energy."], "members": [{"member": "HfO2", "r²SCAN+rVV10": -0.215, "r²SCAN": -0.219, "PBEsol": -0.214, "LDA": -0.231, "one-shot HSE06": -0.238}, {"member": "ZrO2", "r²SCAN+rVV10": -0.205, "r²SCAN": -0.2, "PBEsol": -0.204, "LDA": -0.231, "one-shot HSE06": -0.214}, {"member": "Hf0.5Zr0.5O2", "r²SCAN+rVV10": -0.188, "r²SCAN": -0.184, "PBEsol": -0.184, "LDA": -0.206, "one-shot HSE06": -0.199}], "agreement": {"margin": 0.03, "all methods": {"on_each_member's_sign": {"agree": 3, "disagree": 0}, "on_each_pair's_order": {"agree": 0, "disagree": 0, "too_close_to_tell": 3}}, "r²SCAN against r²SCAN+rVV10": {"on_each_member's_sign": {"agree": 3, "disagree": 0}, "on_each_pair's_order": {"agree": 0, "disagree": 0, "too_close_to_tell": 3}, "mean_difference": 0.00167, "mean_absolute_difference_as_percent_of_the_mean_size": 2.1, "mean_absolute_difference_in_changes_between_members_as_percent_of_their_mean_size": null}, "PBEsol against r²SCAN+rVV10": {"on_each_member's_sign": {"agree": 3, "disagree": 0}, "on_each_pair's_order": {"agree": 0, "disagree": 0, "too_close_to_tell": 3}, "mean_difference": 0.002, "mean_absolute_difference_as_percent_of_the_mean_size": 1.0, "mean_absolute_difference_in_changes_between_members_as_percent_of_their_mean_size": null}, "LDA against r²SCAN+rVV10": {"on_each_member's_sign": {"agree": 3, "disagree": 0}, "on_each_pair's_order": {"agree": 0, "disagree": 0, "too_close_to_tell": 3}, "mean_difference": -0.02, "mean_absolute_difference_as_percent_of_the_mean_size": 9.9, "mean_absolute_difference_in_changes_between_members_as_percent_of_their_mean_size": null}, "one-shot HSE06 against r²SCAN+rVV10": {"on_each_member's_sign": {"agree": 3, "disagree": 0}, "on_each_pair's_order": {"agree": 0, "disagree": 0, "too_close_to_tell": 3}, "mean_difference": -0.0143, "mean_absolute_difference_as_percent_of_the_mean_size": 7.1, "mean_absolute_difference_in_changes_between_members_as_percent_of_their_mean_size": null}}}, {"quantity": "the segregation energy from the second to the top layer, in eV for each atom of the first-named dopant", "methods_and_checks": ["Single points, in VASP unless another code is named, on r²SCAN+rVV10 structures that the learned potential PET-MAD searched, at 0 K with static nuclei. One-shot HSE06 is HSE06's energy and levels on r²SCAN+rVV10's orbitals, without self-consistency. Each member is in the lowest form that was found to keep its phase and its dopants' depth, and their sites in those needn't be alike. r²SCAN+rVV10's segregation energies, against 4 estimated from annealed surfaces (Y in ZrO2 and Al2O3, Ca in MgO and Mg in Al2O3): 143% off on average (our mark is 50%), and 3 are too large in size; 4 of 4 have the right sign. This missed our marks. Their trends across dopants, and the solution energies, are unchecked. A search with twice the effort, from another seed, found a lower form, by over 0.05 eV a cell, in 3 of 35 of the dopants' depths that keep their phase. The largest gain was 1.05 eV a cell, or 70% of their mean solution energy."], "members": [{"member": "HfO2", "r²SCAN+rVV10": -0.218, "r²SCAN": -0.227, "PBEsol": -0.214, "LDA": -0.207, "one-shot HSE06": -0.219}, {"member": "ZrO2", "r²SCAN+rVV10": -0.183, "r²SCAN": -0.212, "PBEsol": -0.188, "LDA": -0.159, "one-shot HSE06": -0.225}, {"member": "Hf0.5Zr0.5O2", "r²SCAN+rVV10": -0.245, "r²SCAN": -0.257, "PBEsol": -0.235, "LDA": -0.225, "one-shot HSE06": -0.248}], "agreement": {"margin": 0.03, "all methods": {"on_each_member's_sign": {"agree": 3, "disagree": 0}, "on_each_pair's_order": {"agree": 0, "disagree": 0, "too_close_to_tell": 3}}, "r²SCAN against r²SCAN+rVV10": {"on_each_member's_sign": {"agree": 3, "disagree": 0}, "on_each_pair's_order": {"agree": 1, "disagree": 0, "too_close_to_tell": 2}, "mean_difference": -0.0167, "mean_absolute_difference_as_percent_of_the_mean_size": 7.7, "mean_absolute_difference_in_changes_between_members_as_percent_of_their_mean_size": 32.3}, "PBEsol against r²SCAN+rVV10": {"on_each_member's_sign": {"agree": 3, "disagree": 0}, "on_each_pair's_order": {"agree": 1, "disagree": 0, "too_close_to_tell": 2}, "mean_difference": 0.003, "mean_absolute_difference_as_percent_of_the_mean_size": 2.9, "mean_absolute_difference_in_changes_between_members_as_percent_of_their_mean_size": 24.2}, "LDA against r²SCAN+rVV10": {"on_each_member's_sign": {"agree": 3, "disagree": 0}, "on_each_pair's_order": {"agree": 2, "disagree": 0, "too_close_to_tell": 1}, "mean_difference": 0.0183, "mean_absolute_difference_as_percent_of_the_mean_size": 8.5, "mean_absolute_difference_in_changes_between_members_as_percent_of_their_mean_size": 21.0}, "one-shot HSE06 against r²SCAN+rVV10": {"on_each_member's_sign": {"agree": 3, "disagree": 0}, "on_each_pair's_order": {"agree": 0, "disagree": 0, "too_close_to_tell": 3}, "mean_difference": -0.0153, "mean_absolute_difference_as_percent_of_the_mean_size": 7.1, "mean_absolute_difference_in_changes_between_members_as_percent_of_their_mean_size": 66.1}}}, {"quantity": "the solution energy in the middle, against the dopants' and the host's own compounds, in eV for each atom of the first-named dopant", "methods_and_checks": ["Single points, in VASP unless another code is named, on r²SCAN+rVV10 structures that the learned potential PET-MAD searched, at 0 K with static nuclei. One-shot HSE06 is HSE06's energy and levels on r²SCAN+rVV10's orbitals, without self-consistency. Each member is in the lowest form that was found to keep its phase and its dopants' depth, and their sites in those needn't be alike. r²SCAN+rVV10's segregation energies, against 4 estimated from annealed surfaces (Y in ZrO2 and Al2O3, Ca in MgO and Mg in Al2O3): 143% off on average (our mark is 50%), and 3 are too large in size; 4 of 4 have the right sign. This missed our marks. Their trends across dopants, and the solution energies, are unchecked. A search with twice the effort, from another seed, found a lower form, by over 0.05 eV a cell, in 3 of 35 of the dopants' depths that keep their phase. The largest gain was 1.05 eV a cell, or 70% of their mean solution energy."], "members": [{"member": "HfO2", "r²SCAN+rVV10": 0.522, "r²SCAN": 0.497, "PBEsol": 0.506, "LDA": 0.547, "one-shot HSE06": 0.523}, {"member": "ZrO2", "r²SCAN+rVV10": 0.514, "r²SCAN": 0.484, "PBEsol": 0.503, "LDA": 0.554, "one-shot HSE06": 0.524}, {"member": "Hf0.5Zr0.5O2", "r²SCAN+rVV10": 0.498, "r²SCAN": 0.469, "PBEsol": 0.484, "LDA": 0.53, "one-shot HSE06": 0.498}], "agreement": {"margin": 0.03, "all methods": {"on_each_member's_sign": {"agree": 3, "disagree": 0}, "on_each_pair's_order": {"agree": 0, "disagree": 0, "too_close_to_tell": 3}}, "r²SCAN against r²SCAN+rVV10": {"on_each_member's_sign": {"agree": 3, "disagree": 0}, "on_each_pair's_order": {"agree": 0, "disagree": 0, "too_close_to_tell": 3}, "mean_difference": -0.028, "mean_absolute_difference_as_percent_of_the_mean_size": 5.5, "mean_absolute_difference_in_changes_between_members_as_percent_of_their_mean_size": null}, "PBEsol against r²SCAN+rVV10": {"on_each_member's_sign": {"agree": 3, "disagree": 0}, "on_each_pair's_order": {"agree": 0, "disagree": 0, "too_close_to_tell": 3}, "mean_difference": -0.0137, "mean_absolute_difference_as_percent_of_the_mean_size": 2.7, "mean_absolute_difference_in_changes_between_members_as_percent_of_their_mean_size": null}, "LDA against r²SCAN+rVV10": {"on_each_member's_sign": {"agree": 3, "disagree": 0}, "on_each_pair's_order": {"agree": 0, "disagree": 0, "too_close_to_tell": 3}, "mean_difference": 0.0323, "mean_absolute_difference_as_percent_of_the_mean_size": 6.3, "mean_absolute_difference_in_changes_between_members_as_percent_of_their_mean_size": null}, "one-shot HSE06 against r²SCAN+rVV10": {"on_each_member's_sign": {"agree": 3, "disagree": 0}, "on_each_pair's_order": {"agree": 0, "disagree": 0, "too_close_to_tell": 3}, "mean_difference": 0.00367, "mean_absolute_difference_as_percent_of_the_mean_size": 0.7, "mean_absolute_difference_in_changes_between_members_as_percent_of_their_mean_size": null}}}, {"quantity": "the solution energy in the top layer, against the dopants' and the host's own compounds, in eV for each atom of the first-named dopant", "methods_and_checks": ["Single points, in VASP unless another code is named, on r²SCAN+rVV10 structures that the learned potential PET-MAD searched, at 0 K with static nuclei. One-shot HSE06 is HSE06's energy and levels on r²SCAN+rVV10's orbitals, without self-consistency. Each member is in the lowest form that was found to keep its phase and its dopants' depth, and their sites in those needn't be alike. r²SCAN+rVV10's segregation energies, against 4 estimated from annealed surfaces (Y in ZrO2 and Al2O3, Ca in MgO and Mg in Al2O3): 143% off on average (our mark is 50%), and 3 are too large in size; 4 of 4 have the right sign. This missed our marks. Their trends across dopants, and the solution energies, are unchecked. A search with twice the effort, from another seed, found a lower form, by over 0.05 eV a cell, in 3 of 35 of the dopants' depths that keep their phase. The largest gain was 1.05 eV a cell, or 70% of their mean solution energy."], "members": [{"member": "HfO2", "r²SCAN+rVV10": 0.088, "r²SCAN": 0.051, "PBEsol": 0.078, "LDA": 0.109, "one-shot HSE06": 0.065}, {"member": "ZrO2", "r²SCAN+rVV10": 0.126, "r²SCAN": 0.072, "PBEsol": 0.112, "LDA": 0.164, "one-shot HSE06": 0.085}, {"member": "Hf0.5Zr0.5O2", "r²SCAN+rVV10": 0.065, "r²SCAN": 0.028, "PBEsol": 0.065, "LDA": 0.098, "one-shot HSE06": 0.052}], "agreement": {"margin": 0.03, "all methods": {"on_each_member's_sign": {"agree": 2, "disagree": 0, "too_close_to_tell": 1}, "on_each_pair's_order": {"agree": 1, "disagree": 0, "too_close_to_tell": 2}}, "r²SCAN against r²SCAN+rVV10": {"on_each_member's_sign": {"agree": 2, "disagree": 0, "too_close_to_tell": 1}, "on_each_pair's_order": {"agree": 1, "disagree": 0, "too_close_to_tell": 2}, "mean_difference": -0.0427, "mean_absolute_difference_as_percent_of_the_mean_size": 45.9, "mean_absolute_difference_in_changes_between_members_as_percent_of_their_mean_size": 27.9}, "PBEsol against r²SCAN+rVV10": {"on_each_member's_sign": {"agree": 3, "disagree": 0}, "on_each_pair's_order": {"agree": 2, "disagree": 0, "too_close_to_tell": 1}, "mean_difference": -0.008, "mean_absolute_difference_as_percent_of_the_mean_size": 8.6, "mean_absolute_difference_in_changes_between_members_as_percent_of_their_mean_size": 23.0}, "LDA against r²SCAN+rVV10": {"on_each_member's_sign": {"agree": 3, "disagree": 0}, "on_each_pair's_order": {"agree": 2, "disagree": 0, "too_close_to_tell": 1}, "mean_difference": 0.0307, "mean_absolute_difference_as_percent_of_the_mean_size": 33.0, "mean_absolute_difference_in_changes_between_members_as_percent_of_their_mean_size": 27.9}, "one-shot HSE06 against r²SCAN+rVV10": {"on_each_member's_sign": {"agree": 3, "disagree": 0}, "on_each_pair's_order": {"agree": 1, "disagree": 0, "too_close_to_tell": 2}, "mean_difference": -0.0257, "mean_absolute_difference_as_percent_of_the_mean_size": 27.6, "mean_absolute_difference_in_changes_between_members_as_percent_of_their_mean_size": 45.9}}}, {"quantity": "the change in the top's vacuum level over the bottom's, with the dopants in the top layer, in eV", "methods_and_checks": ["Single points, in VASP unless another code is named, on r²SCAN+rVV10 structures that the learned potential PET-MAD searched, at 0 K with static nuclei. One-shot HSE06 is HSE06's energy and levels on r²SCAN+rVV10's orbitals, without self-consistency. Each member is in the lowest form that was found to keep its phase and its dopants' depth, and their sites in those needn't be alike. It hasn't been checked against measurements. A search with twice the effort, from another seed, found a lower form, by over 0.05 eV a cell, in 3 of 35 of the dopants' depths that keep their phase. The largest gain was 1.05 eV a cell, or 70% of their mean solution energy. A doped film often has several nearly tied forms, and which is lowest can change the vacuum's step by 1 eV, or as much as its whole size."], "members": [{"member": "HfO2", "r²SCAN+rVV10": -0.28, "r²SCAN": -0.28, "PBEsol": -0.25, "LDA": -0.25}, {"member": "ZrO2", "r²SCAN+rVV10": -0.2, "r²SCAN": -0.2, "PBEsol": -0.18, "LDA": -0.17}, {"member": "Hf0.5Zr0.5O2", "r²SCAN+rVV10": -0.26, "r²SCAN": -0.26, "PBEsol": -0.23, "LDA": -0.23}], "agreement": {"margin": 0.05, "all methods": {"on_each_member's_sign": {"agree": 3, "disagree": 0}, "on_each_pair's_order": {"agree": 1, "disagree": 0, "too_close_to_tell": 2}}, "r²SCAN against r²SCAN+rVV10": {"on_each_member's_sign": {"agree": 3, "disagree": 0}, "on_each_pair's_order": {"agree": 2, "disagree": 0, "too_close_to_tell": 1}, "mean_difference": 0.0, "mean_absolute_difference_as_percent_of_the_mean_size": 0.0, "mean_absolute_difference_in_changes_between_members_as_percent_of_their_mean_size": 0.0}, "PBEsol against r²SCAN+rVV10": {"on_each_member's_sign": {"agree": 3, "disagree": 0}, "on_each_pair's_order": {"agree": 1, "disagree": 0, "too_close_to_tell": 2}, "mean_difference": 0.0267, "mean_absolute_difference_as_percent_of_the_mean_size": 10.8, "mean_absolute_difference_in_changes_between_members_as_percent_of_their_mean_size": 12.5}, "LDA against r²SCAN+rVV10": {"on_each_member's_sign": {"agree": 3, "disagree": 0}, "on_each_pair's_order": {"agree": 2, "disagree": 0, "too_close_to_tell": 1}, "mean_difference": 0.03, "mean_absolute_difference_as_percent_of_the_mean_size": 12.2, "mean_absolute_difference_in_changes_between_members_as_percent_of_their_mean_size": 0.0}}}]}